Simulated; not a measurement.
{"formula": "Sr2RuO4", "space_group": "I4/mmm", "property": "relaxed structure and ground state", "method": {"name": "AM05", "program": "VASP 6.6.1", "in_general": "The crystal is relaxed with density functional theory in VASP, a plane-wave PAW code, using AM05, a GGA functional, with spin. DFT starts from a learned potential's guess (PET-MAD or PET-OMat) where that lies near the starting structure, and from the starting structure too where the guess goes far. A few collinear magnetic orders are tried wherever a moment survives, and the relaxation keeps the starting symmetry unless such an order lowers it. All this is at 0 K, for perfectly ordered crystals, without zero-point energy, spin–orbit coupling, a Hubbard U or long-range dispersion forces. VASP gives the energies, forces and stresses, and our own optimiser moves the atoms and the cell, with the stress corrected for the finite cutoff.", "caveats": ["The ground state's runs didn't search the filling of the open d or f shell, so a state of lower energy, perhaps with a gap, may have been missed."]}, "values": {"volume_Å3_per_atom": 13.36, "density_g_per_cm3": 6.04, "band_gap_eV": 0.0, "magnetic_order": "ferromagnetic", "net_spin_moment_μB_per_formula_unit": 0.31, "largest_atomic_spin_moment_μB": 0.16}, "structure": {"cell": {"a": 3.835, "c": 12.713}, "sites": [["Sr", "4e", 0, 0, 0.3527], ["Ru", "2a", 0, 0, 0], ["O", "4c", 0, 0.5, 0], ["O", "4e", 0, 0, 0.1622]], "relaxed_in": "AM05", "starting_structure": "a measured one from the Crystallography Open Database", "before_relaxation": {"space_group": "I4/mmm", "cell": {"a": 3.871, "c": 12.702}, "sites": [["Sr", "4e", 0, 0, 0.3538], ["Ru", "2a", 0, 0, 0], ["O", "4c", 0, 0.5, 0], ["O", "4e", 0, 0, 0.163]]}}, "measured": ["Measured at an unlisted temperature: a = 3.871 Å and c = 12.702 Å (Miwa et al., Journal of the European Ceramic Society, 2007; COD 1542588). The relaxed volume is 1.8% smaller. In the measured cell, the relaxed fractional coordinates put every atom within 0.02 Å of its measured place."], "notes_on_the_results": {"notes": ["Relaxed Sr₂RuO₄: space group I4/mmm, 7 atoms in the primitive cell, 13.36 Å³ per atom, 6.04 g/cm³", "Neighbours: Sr has 9 O (1 at 2.42, 4 at 2.68 and 4 at 2.72 Å). Ru has 6 O (4 at 1.92 and 2 at 2.06 Å) [RuO₆ octahedron]. O1 has 2 Ru at 1.92 Å (180° apart) and 4 Sr at 2.68 Å. O2 has 1 Ru at 2.06 Å and 5 Sr (1 at 2.42 and 4 at 2.72 Å). The shortest Sr–Ru distance is 3.30 Å, Sr–Sr 3.75 Å and Ru–Ru 3.84 Å.", "Elemental O couldn't be calculated in AM05, so there is no formation energy.", "Magnetism: ferromagnetic, with a net moment of 0.31 μB per formula unit (μ₀M = 0.039 T). The pairs that O bridges at over 140° are Ru–O–Ru at 3.84 Å (180°). The moments within atomic spheres, whose radii are about 0.4 of each atom's shortest bond and so grow with it, are Ru 0.16, O1 0.04 μB.", "This is the lowest state found from five collinear starts. On the structure relaxed from parallel spins, rougher runs with fewer k-points give the states these energies in meV per Ru: parallel (0.1 μB on Ru), 0; no moments, +0.5. With each relaxed and with the full k-points, the best other state lies 4.7 meV per Ru higher.", "Band gap (AM05): none, so it is a metal. The density of states at the Fermi level, averaged over about 0.1 eV, is 0.48 per eV per atom. Its spin polarisation is 13%, in favour of the majority spin."]}, "run_times": {"this_calculation": ["VASP, AM05 single point, 15 runs: from 19 s (7 atoms, 100 k-points, spin-polarised, light settings) to 2.4 min (14 atoms, 72 k-points, spin-polarised, light settings) on 16 vCPUs, summing to 12 min.", "The learned potential PET-OMat, finite-difference Hessian to precondition DFT's relaxation, 3 runs (7 atoms): 10 to 12 s each on 4 vCPUs (AMD EPYC), summing to 33 s.", "VASP, AM05 relaxation, 3 runs (7 atoms, 3 steps): from 73 s (512 k-points) to 1.7 min (243 k-points, spin-polarised) on 16 vCPUs, summing to 4.3 min.", "VASP, AM05 single point with band energies (7 atoms, 512 k-points, bands at 127 k-points, spin-polarised): 76 s on 16 vCPUs (Intel Xeon).", "Together these used 4.6 vCPU-hours."]}}